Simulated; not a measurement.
{"formula": "HfZr2N4", "space_group": "Cmcm", "property": "band gap under pressure", "method": {"name": "r²SCAN, from cells of slightly less and more volume with the shape and atoms relaxed, at 0 K", "program": "dft", "known_error": "In our tests of r²SCAN on nine mostly stiff crystals without moments, the gap's dE/d ln V was on average 1.0 eV from the measured one and its dE/dP 7 meV per GPa, though a soft crystal's error per GPa can be many times that."}, "notes": ["The slopes leave out spin–orbit coupling, which can change them."], "caution": "The crystal's structure or ground state is in some doubt; see the notes after the results.", "values": {"gap_slope_with_pressure_meV_per_GPa": -10.8, "gap_slope_with_log_volume_eV": 2.55, "least_direct_gap_slope_with_log_volume_eV": 2.95, "hydrostatic_bulk_modulus_GPa": 236}, "structure": {"cell": {"a": 3.112, "b": 10.432, "c": 10.482}, "sites": [["Hf", "4c", 0, 0.1163, 0.25], ["Zr", "8f", 0, 0.3686, 0.0742], ["N", "4a", 0, 0, 0], ["N", "4c", 0, 0.4769, 0.25], ["N", "8f", 0, 0.271, 0.6224]], "relaxed_in": "r²SCAN", "starting_structure": "a calculated one from the Alexandria database"}, "ground_state": {"method": "r²SCAN", "program": "dft", "energy_above_hull_meV_per_atom": 59, "band_gap_eV": 0.26, "band_gap_with_spin_orbit_eV": 0.26, "magnetic_order": "none"}, "notes_on_the_results": {"notes": ["With 1% less and more volume (steps of 0.01 in ln V), and the shape and atoms relaxed, the pressure changes by +2.41 and −2.31 GPa, which is a bulk modulus of 236 GPa. Each 1% of volume changes a by 0.27%, b by 0.26% and c by 0.47%.", "The r²SCAN gap changes by −25 meV when squeezed and by +26 meV when stretched, so dE/d ln V is 2.55 eV and dE/dP is −10.8 meV per GPa.", "The least direct gap changes by −29 meV when squeezed and by +30 meV when stretched, so its dE/d ln V is 2.95 eV and its dE/dP is −12.5 meV per GPa.", "The remaining notes are on the crystal's structure and ground state.", "In r²SCAN, a gap as narrow as this crystal's is often half the real one, or less."]}, "run_times": {"this_property": ["r²SCAN relaxation in a fixed cell, 6 runs (14 atoms, 240 k-points): from 9 s (3 steps) to 23 s (6 steps) on 16 vCPUs (AMD EPYC), summing to 95 s.", "r²SCAN single point with band energies, 3 runs (14 atoms, 180 k-points): from 13 s (bands at 152 k-points) to 14 s (bands at 126 k-points) on 16 vCPUs (AMD EPYC), summing to 41 s.", "Together these used 36 vCPU-minutes."]}}